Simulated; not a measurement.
{"formula": "Mg3P2", "space_group": "Ia-3", "property": "point defect", "of": {"defect": "S on P's site", "site": ["P", "24d", 0.2737, 0, 0.25]}, "method": {"name": "HSE06 supercell at one k-point, with the atoms held where r²SCAN left them after a search in PBEsol, and corrected for its size", "program": "VASP 6.6.1, with our DFT code for the band gap and the permittivities, and pydefect 0.10.1 for the correction"}, "notes": ["Charges from +1 to −1 were calculated, in a supercell of 80 atoms whose images lie 12.0 Å apart. There, at one mean-value k-point, away from Γ, VASP relaxed twelve defect structures with PBEsol, and then, with r²SCAN, the best at each charge that the defect held. A relaxation stops, often at its first step in the second functional, once it is predicted to gain under 4 meV more in the first or 8 meV in the second, and that gain is counted. One that runs out of steps may have up to 50 meV left. The size correction (after Kumagai and Oba) uses a static permittivity of 11.0. Of two sites it is on the one that is lowest at a charge of +1, by 0.03 eV in PBEsol. Its other charges were started only there, and on another site its levels may differ.", "Only the nearest neighbours are listed, so longer bonds may be left out.", "A shallow level's depth isn't the hybrid's own, since the model takes its mass and permittivity from the study in r²SCAN.", "The remaining notes are on the crystal's structure and ground state.", "The gap in r²SCAN is typically 20 to 30% too narrow, by our tests."], "caution": "Some of these results are doubtful; see the notes after them.", "structure": {"cell": {"a": 12.011}, "sites": [["Mg", "48e", 0.1038, 0.1362, 0.6299], ["P", "8a", 0, 0, 0], ["P", "24d", 0.2737, 0, 0.25]], "relaxed_in": "r²SCAN", "starting_structure": "a measured one from the Crystallography Open Database"}, "values": {"host_band_gap_eV": 2.24, "stable_charges": [1, 0], "transition_levels": [{"charges": "+1/0", "above_valence_band_eV": 2.2, "below_conduction_band_eV": 0.04, "kind": "shallow donor"}]}, "ground_state": {"method": "r²SCAN", "program": "our DFT code", "energy_above_hull_meV_per_atom": 0, "magnetic_order": "none"}, "notes_on_the_results": {"notes": ["VASP then ran HSE06 on two of the defect's structures and on the perfect cell, with the atoms held. Those are the states that were stable in r²SCAN or might become so, and the hybrid hasn't tested any other charge. The valence-band top is the perfect cell's highest level, moved by r²SCAN's step from its k-point to the true top, and the gap of 2.2 eV is HSE06's by our DFT code.", "As the Fermi level rises through the gap, the defect's charge goes from +1 to 0. (+1/0) is shallow: no deeper state of its electron was found, and a hydrogen-like model with a calculated band mass of 0.35 free-electron masses binds it by roughly 0.04 eV. No negative state was found to be stable in the gap.", "Counting from the valence-band top, the study from r²SCAN's energies, in the same gap, has (+1/0) shallow, about 0.04 eV from the conduction-band bottom by a hydrogen-like model.", "At a charge of +1, it has 6 Mg at 2.57 to 2.75 Å, where P had 6 Mg at 2.53 to 2.63 Å.", "In HSE06 some of the charge is in a band at a charge of 0, so that state is left out.", "At a charge of −1 the extra electrons spread widely from each of the search's usual starting structures that settled in PBEsol, whose conduction band lies too low. So four distorted starting structures were relaxed again at a k-point where that band lies 0.71 eV higher. The lowest structure that kept those electrons localised was relaxed in r²SCAN at the usual k-point, but gave no such state there. A DX centre isn't ruled out.", "These further numbers aren't settled. A state at a charge of 0 isn't counted, since some of the charge is in a band. If it is counted, then by HSE06's own states, at +1 and 0, (+1/0) lies 0.13 eV inside the conduction band. The energy of so spread an electron depends on the cell. At its one k-point, the perfect crystal's lowest empty level lies 0.46 eV above the conduction-band bottom, and the electron gains up to 0.08 eV by exchange with itself."], "on_the_method": {"known_error": "Twenty donors' levels were 0.13 eV from measured ones on average, but the eight deeper than 0.1 eV were 0.3 off and the worst 1.2."}}, "run_times": {"this_property": ["Our DFT code, r²SCAN single point (40 atoms, 3×3×3 k-mesh): 14 s on 4 vCPUs (AMD EPYC).", "Our DFT code, HSE06 single point (40 atoms, 3×3×3 k-mesh): 93 s on 32 vCPUs (AMD EPYC).", "Our DFT code, r²SCAN single point with band energies (40 atoms, 3×3×3 k-mesh, bands at 4 k-points): 8 s on 16 vCPUs (AMD EPYC).", "Our DFT code, r²SCAN DFPT Γ-point phonons, permittivity and Born charges with their ground state (40 atoms, 3×3×3 k-mesh, further k-points of its own for the field's response): 2.4 min on 16 vCPUs (AMD EPYC).", "pydefect, finite-size charge corrections, 13 runs: 2 to 4 s each on 4 vCPUs, summing to 34 s.", "Its runs, timed or not, include those on the perfect crystal, and the semilocal search for the defect's structures."]}}